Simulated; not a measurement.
{"material": "amorphous SiO₂/largely crystalline HfO₂ with an oxide layer of 75% Lu and 25% Zr", "family": "dipole layers between amorphous silica and largely crystalline hafnia", "design": {"dopant": "Lu", "codopant": "Zr", "share": 25}, "added_cations_1e14_per_cm2": {"Lu": 5.44, "Zr": 1.81}, "method": "Learned potentials made this structure. NEP89 quenched the two films, and PET-MAD relaxed them, and then, with every mass set to 25 u, melted the middle of the stack at 5000 K, held it at 3200 K for 4.5 ps, cooled it to 1400 K in 9 ps and then to 100 K, and relaxed it. r²SCAN at 500 eV (PAW, Γ point, dipole correction) then relaxed it for up to 12 steps, towards 0.12 eV/Å. Atoms tagged 0 stayed where the potentials put them, and those tagged 2 moved as one body. The undoped stacks' and crystalline oxides' values were calculated beforehand in the DFT code, with the same PAW files. A threshold shift is the vacuum step of a blank, which is the same stack with a layer of HfO₂, less this stack's.", "check_against_measurements": "This method missed its check: for six elements, differences between mean shifts were 0.32 V off, where 0.25 was allowed and predicting no change gives 0.44. That supports a large change's direction, and not its size. The other quantities are unchecked. No measured shift was compared for Lu. No measured shift was compared for Zr.", "limits": "There is no silicon channel, gate metal or fixed charge, and the layer was put at the interface by hand. The potentials have no explicit long-range electrostatics. PET-MAD's energies favour large dipoles more than r²SCAN's do, so it probably exaggerates differences between layers. The slab's free faces can set its gap. The melt's height is fixed by an assumed volume for each oxide, which the added thickness mostly repeats.", "note": "This is one small glass. Its step scatters from glass to glass by 0.6 to 1.2 V, depending on the layer, so only the mean of many is a prediction. A state's shares are as the DFT code divides it among the atoms, and another division would give other shares.", "zero_of_the_shifts": "The blank only adds HfO₂ to HfO₂, which should shift nothing, yet its vacuum step lies 0.26 ± 0.05 V from that of the stack with no layer, for an unknown cause. So the zero of these shifts is unsure by about that much, and those from the blank were mostly more negative than the measured ones. This layer's mean shift is negative from the blank and positive from the stack with no layer, so the calculation doesn't show which way it moves a threshold.", "threshold_shift_of_all_cells_V": {"mean": -0.255, "standard_error": 0.071, "cells": 127, "mean_from_the_stack_with_no_layer": 0.009}, "r2SCAN": {"vacuum_step_hafnia_less_silica_eV": -1.718, "slab_gap_eV": 3.765, "highest_filled_state_shares": {"O": 0.91, "Si": 0.03, "Hf": 0.0, "Lu": 0.05, "Zr": 0.0}, "lowest_empty_state_shares": {"O": 0.39, "Si": 0.0, "Hf": 0.6, "Lu": 0.0, "Zr": 0.01}, "threshold_shift_V": -0.123, "largest_force_left_eV_per_angstrom": 0.073, "dopants": {"Lu": {"effective_coordination_number": 4.97, "oxygen_bond_angstrom": 2.172, "share_of_its_oxygens_on_Si": 0.58, "share_of_its_oxygens_on_Hf": 0.42}, "Zr": {"effective_coordination_number": 5.95, "oxygen_bond_angstrom": 2.112, "share_of_its_oxygens_on_Si": 0.0, "share_of_its_oxygens_on_Hf": 1.0}}, "Si_O_Si_bridges": 42, "oxygens_on_one_Si": 12, "O_O_bonds": 0}, "structure_from_the_learned_potentials": {"cell_angstrom": [10.5, 10.5, 29.0], "elements": "O Si O Si O O Si Si O Si O Si O O O O Si O O O O Si Si O O O Si O O O O O Si O O O O Si O O O O Si O O Si Si Si O O O Si O O Si O O O O O O Si Si O O O O O Si Si Si Si O Hf O O Hf O O O Hf Hf O O O Hf O Hf O Hf O O Hf O O O O Hf O O O O O Hf Hf O O Hf Hf O O Hf Hf O Hf O O Hf O O O O O O O O Hf O Hf O Hf O O O O O O Hf O O O Hf Hf Hf Lu O Zr Lu O O Lu Lu O O O Lu O Lu O O O O O Zr O", "tags": "001110000111110001010111100110010101011101101011111100110110000000000011112222222112121111212222121111112121222222222121111222211122121211112111111111111111111111111", "positions_angstrom": [[10.264, 2.8, 5.369], [2.263, 7.018, 6.914], [2.059, 6.251, 13.17], [6.321, 9.0, 12.299], [3.708, 6.629, 10.765], [3.798, 2.827, 8.158], [10.419, 5.594, 7.409], [8.931, 3.667, 5.878], [3.517, 6.931, 5.91], [4.859, 5.417, 10.722], [5.361, 1.672, 9.922], [3.956, 2.544, 9.766], [10.236, 7.058, 12.712], [2.755, 1.914, 10.601], [2.628, 7.058, 8.494], [5.298, 7.05, 7.734], [6.586, 6.3, 8.326], [7.919, 8.58, 12.465], [7.691, 7.498, 8.392], [8.784, 6.693, 10.636], [1.378, 5.684, 6.73], [7.694, 1.855, 13.452], [3.835, 9.856, 13.544], [9.312, 2.562, 9.947], [0.013, 0.37, 10.714], [4.754, 1.205, 6.217], [3.985, 2.627, 6.554], [6.09, 9.85, 10.953], [9.548, 0.304, 18.083], [5.816, 10.239, 8.188], [1.142, 0.468, 5.999], [3.131, 0.659, 14.247], [9.658, 3.0, 8.439], [5.594, 9.873, 13.69], [2.437, 2.69, 6.006], [1.064, 0.708, 16.353], [10.167, 6.987, 8.185], [8.625, 7.087, 12.225], [4.178, 4.087, 10.196], [5.455, 7.712, 12.379], [7.506, 3.908, 5.092], [1.569, 8.503, 10.467], [6.223, 0.333, 9.66], [3.308, 9.922, 7.309], [7.88, 0.761, 14.665], [5.055, 7.336, 6.147], [0.478, 9.533, 9.824], [9.042, 7.468, 9.252], [6.156, 5.807, 9.814], [7.848, 0.562, 9.609], [9.503, 8.927, 9.682], [0.803, 5.833, 12.259], [1.452, 8.335, 6.405], [1.031, 9.946, 8.406], [2.295, 7.055, 10.079], [6.256, 2.486, 13.369], [5.306, 8.948, 5.924], [1.208, 5.978, 10.687], [7.921, 5.926, 12.986], [5.923, 6.235, 5.282], [10.247, 4.506, 8.591], [1.723, 9.815, 6.984], [6.281, 4.722, 5.853], [6.855, 5.044, 7.342], [4.933, 3.802, 5.925], [8.547, 2.899, 7.261], [9.44, 5.187, 6.188], [0.447, 2.175, 7.854], [0.943, 2.064, 6.284], [4.836, 10.209, 6.882], [10.258, 3.388, 13.891], [8.979, 1.124, 10.617], [7.864, 5.347, 20.22], [2.924, 1.583, 16.104], [0.801, 6.471, 23.845], [0.796, 8.913, 23.907], [9.55, 2.525, 23.484], [2.546, 6.52, 21.886], [4.296, 6.47, 23.843], [2.548, 1.273, 21.902], [2.546, 7.766, 23.475], [1.506, 4.521, 16.595], [0.902, 5.446, 20.275], [9.547, 9.245, 22.093], [2.782, 5.393, 18.05], [6.049, 2.525, 23.484], [4.294, 0.02, 20.184], [9.613, 1.326, 19.82], [0.877, 0.076, 20.051], [6.149, 10.322, 15.762], [6.044, 6.524, 21.886], [9.772, 8.225, 18.426], [0.8, 5.108, 22.368], [2.547, 3.991, 22.087], [7.798, 8.913, 23.908], [0.798, 3.67, 23.903], [2.162, 8.225, 18.535], [9.547, 7.769, 23.477], [0.176, 8.778, 16.061], [4.272, 5.219, 20.23], [10.241, 5.106, 17.848], [5.402, 5.809, 14.968], [0.377, 1.919, 13.611], [9.672, 4.479, 19.638], [4.298, 10.36, 22.384], [3.344, 8.481, 14.284], [9.55, 6.521, 21.889], [4.342, 3.916, 18.578], [7.799, 10.361, 22.387], [6.049, 3.996, 22.089], [7.799, 1.228, 23.861], [2.548, 2.523, 23.485], [0.798, 10.36, 22.385], [9.551, 3.991, 22.085], [7.801, 5.107, 22.366], [0.801, 1.226, 23.861], [4.296, 8.911, 23.905], [0.822, 9.71, 17.856], [4.299, 1.225, 23.86], [6.05, 10.384, 18.288], [8.51, 2.869, 19.453], [0.61, 2.729, 19.78], [0.634, 9.78, 13.423], [6.049, 9.249, 22.097], [7.801, 3.67, 23.899], [6.048, 1.277, 21.902], [6.047, 7.767, 23.475], [4.867, 1.18, 16.235], [4.211, 9.272, 18.458], [2.681, 2.791, 17.947], [4.297, 5.107, 22.368], [2.547, 9.246, 22.094], [1.085, 6.335, 15.859], [9.549, 1.272, 21.903], [5.911, 2.732, 18.381], [7.796, 6.473, 23.839], [4.996, 8.764, 16.587], [5.9, 1.348, 19.735], [2.761, 0.202, 18.06], [4.138, 2.558, 20.122], [4.297, 3.668, 23.901], [9.891, 6.912, 16.878], [2.573, 6.548, 19.658], [6.101, 6.334, 19.763], [1.246, 7.994, 14.287], [3.374, 9.962, 12.043], [2.406, 1.585, 19.708], [10.092, 0.229, 14.9], [4.421, 7.668, 19.628], [7.799, 0.175, 20.194], [4.155, 6.579, 13.461], [6.267, 6.89, 16.549], [8.378, 1.198, 12.105], [7.713, 9.286, 16.475], [5.662, 5.442, 18.023], [6.618, 4.571, 13.733], [0.227, 4.394, 12.683], [1.815, 0.888, 12.224], [8.247, 6.479, 16.058], [2.759, 3.455, 15.496], [0.037, 3.835, 15.392], [5.2, 5.097, 12.264], [8.611, 3.212, 13.78], [7.996, 9.386, 18.432], [6.972, 7.688, 18.651]]}, "structure_after_r2SCAN": {"cell_angstrom": [10.5, 10.5, 29.0], "elements": "O Si O Si O O Si Si O Si O Si O O O O Si O O O O Si Si O O O Si O O O O O Si O O O O Si O O O O Si O O Si Si Si O O O Si O O Si O O O O O O Si Si O O O O O Si Si Si Si O Hf O O Hf O O O Hf Hf O O O Hf O Hf O Hf O O Hf O O O O Hf O O O O O Hf Hf O O Hf Hf O O Hf Hf O Hf O O Hf O O O O O O O O Hf O Hf O Hf O O O O O O Hf O O O Hf Hf Hf Lu O Zr Lu O O Lu Lu O O O Lu O Lu O O O O O Zr O", "tags": "001110000111110001010111100110010101011101101011111100110110000000000011112222222112121111212222121111112121222222222121111222211122121211112111111111111111111111111", "positions_angstrom": [[10.264, 2.8, 5.369], [2.263, 7.018, 6.914], [2.283, 6.451, 13.054], [6.518, 9.102, 12.26], [3.842, 6.723, 10.712], [3.798, 2.827, 8.158], [10.419, 5.594, 7.409], [8.931, 3.667, 5.878], [3.517, 6.931, 5.91], [4.917, 5.461, 10.727], [5.455, 1.725, 9.883], [4.039, 2.583, 9.75], [10.423, 7.199, 12.637], [2.842, 1.942, 10.574], [2.628, 7.058, 8.494], [5.298, 7.05, 7.734], [6.586, 6.3, 8.326], [8.117, 8.704, 12.397], [7.691, 7.498, 8.392], [8.833, 6.697, 10.646], [1.378, 5.684, 6.73], [7.977, 2.047, 13.364], [4.128, 10.014, 13.485], [9.348, 2.598, 9.954], [0.098, 0.395, 10.679], [4.754, 1.205, 6.217], [3.985, 2.627, 6.554], [6.193, 9.876, 10.894], [10.153, 0.643, 17.878], [5.816, 10.239, 8.188], [1.142, 0.468, 5.999], [3.469, 0.88, 14.103], [9.658, 3.0, 8.439], [5.875, 10.052, 13.603], [2.437, 2.69, 6.006], [1.594, 0.976, 16.246], [10.167, 6.987, 8.185], [8.798, 7.197, 12.211], [4.242, 4.12, 10.216], [5.662, 7.81, 12.431], [7.506, 3.908, 5.092], [1.667, 8.559, 10.482], [6.296, 0.373, 9.616], [3.308, 9.922, 7.309], [8.207, 1.045, 14.623], [5.055, 7.336, 6.147], [0.528, 9.531, 9.835], [9.052, 7.474, 9.249], [6.223, 5.801, 9.82], [7.928, 0.587, 9.566], [9.555, 8.914, 9.716], [0.994, 5.97, 12.225], [1.452, 8.335, 6.405], [1.031, 9.946, 8.406], [2.402, 7.119, 10.074], [6.515, 2.607, 13.238], [5.306, 8.948, 5.924], [1.329, 6.023, 10.643], [8.111, 6.114, 13.099], [5.923, 6.235, 5.282], [10.247, 4.506, 8.591], [1.723, 9.815, 6.984], [6.281, 4.722, 5.853], [6.855, 5.044, 7.342], [4.933, 3.802, 5.925], [8.547, 2.899, 7.261], [9.44, 5.187, 6.188], [0.447, 2.175, 7.854], [0.943, 2.064, 6.284], [4.836, 10.209, 6.882], [10.518, 3.562, 13.909], [9.076, 1.135, 10.57], [8.527, 5.727, 20.019], [3.392, 1.885, 15.896], [1.486, 6.875, 23.631], [1.481, 9.317, 23.693], [10.235, 2.929, 23.27], [3.232, 6.924, 21.672], [4.981, 6.874, 23.63], [3.233, 1.676, 21.688], [3.232, 8.17, 23.262], [1.985, 4.791, 16.433], [1.562, 5.79, 20.076], [10.232, 9.649, 21.88], [3.387, 5.709, 17.828], [6.734, 2.929, 23.27], [4.992, 0.401, 19.973], [10.24, 1.67, 19.604], [1.52, 0.443, 19.864], [6.633, 10.617, 15.687], [6.729, 6.928, 21.672], [10.368, 8.573, 18.373], [1.485, 5.511, 22.154], [3.232, 4.394, 21.873], [8.483, 9.317, 23.695], [1.483, 4.073, 23.689], [2.816, 8.556, 18.383], [10.232, 8.172, 23.263], [0.759, 9.034, 16.024], [4.931, 5.563, 20.009], [10.817, 5.409, 17.732], [5.734, 5.965, 14.986], [0.604, 2.082, 13.657], [10.307, 4.786, 19.512], [4.983, 10.763, 22.171], [3.636, 8.688, 14.318], [10.235, 6.924, 21.676], [4.964, 4.27, 18.322], [8.484, 10.765, 22.173], [6.734, 4.399, 21.875], [8.484, 1.631, 23.648], [3.233, 2.926, 23.271], [1.483, 10.763, 22.171], [10.236, 4.395, 21.871], [8.486, 5.511, 22.152], [1.486, 1.63, 23.647], [4.981, 9.315, 23.691], [1.454, 10.023, 17.747], [4.984, 1.629, 23.646], [6.675, 10.777, 18.007], [9.077, 3.195, 19.344], [1.23, 3.073, 19.556], [0.749, 9.988, 13.415], [6.734, 9.653, 21.883], [8.486, 4.074, 23.685], [6.733, 1.68, 21.688], [6.732, 8.171, 23.262], [5.318, 1.478, 16.009], [4.827, 9.6, 18.314], [3.274, 3.127, 17.737], [4.982, 5.51, 22.154], [3.232, 9.649, 21.88], [1.587, 6.592, 15.719], [10.234, 1.676, 21.69], [6.523, 3.066, 18.063], [8.481, 6.876, 23.626], [5.585, 9.01, 16.472], [6.583, 1.751, 19.476], [3.384, 0.534, 17.902], [4.811, 2.931, 19.867], [4.982, 4.072, 23.687], [10.469, 7.228, 16.834], [3.235, 6.861, 19.448], [6.749, 6.686, 19.56], [1.532, 8.228, 14.127], [3.509, 9.991, 12.033], [3.064, 1.944, 19.491], [10.365, 0.414, 15.03], [5.058, 8.014, 19.48], [8.438, 0.52, 19.982], [4.368, 6.711, 13.548], [6.836, 7.161, 16.328], [8.565, 1.261, 12.077], [8.386, 9.674, 16.273], [6.323, 5.765, 17.842], [6.8, 4.678, 13.663], [0.462, 4.537, 12.684], [1.962, 0.97, 12.229], [8.853, 6.847, 15.965], [3.172, 3.75, 15.247], [0.399, 4.058, 15.381], [5.287, 5.202, 12.278], [8.867, 3.407, 13.738], [8.616, 9.724, 18.235], [7.551, 8.056, 18.438]]}, "run_times": ["melt and quench of 2 cells with the learned potential PET-MAD, 64 runs (165 atoms): 2,137 to 4,841 s each on 4 vCPUs (AMD EPYC, Intel Xeon).", "r²SCAN relaxation, 127 runs (165 atoms): 140 to 736 s each on 16 vCPUs (AMD EPYC, Intel Xeon).", "HSE06 single point, 4 runs (165 atoms): 404 to 910 s each on 16 vCPUs (AMD EPYC, Intel Xeon)."]}